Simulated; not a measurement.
{"formula": "Sr4Pt3Ag", "space_group": "Pmm2", "property": "Bader charges", "method": {"name": "r²SCAN, with Bader's analysis of the density", "program": "our DFT code", "known_error": "In our tests on over 100 crystals, our DFT code's and VASP's mean charges of an element differed by 0.01 e in the median, and by about 0.3 e at most, in perchlorates, where our DFT code's match a calculation with all the electrons."}, "notes": ["Sites are numbered by element in the order of the structure's list, and are given only where an element's atoms differ by 0.05 e or more.", "A Bader charge is not an oxidation state: in a salt it's usually smaller, and in an alloy it also counts how the atoms share the space.", "Our own script averages the atoms' charges, and gives any maximum of the density on a bond between two like atoms of a non-metal or metalloid to those atoms.", "Electrons between the atoms, as in an electride, count as an atom's unless the density has a maximum there.", "The values leave out spin–orbit coupling."], "values": {"mean_charges_e": {"Sr": 1.34, "Pt": -1.49, "Ag": -0.92}, "charges_of_unlike_sites_e": {"Pt1": -1.46, "Pt2": -1.45, "Pt3": -1.54}, "mean_basin_volumes_Å3": {"Sr": 20.2, "Pt": 35.2, "Ag": 32.6}}, "structure": {"cell": {"a": 4.248, "b": 4.559, "c": 11.3}, "sites": [["Sr", "1a", 0, 0, 0], ["Sr", "1b", 0, 0.5, 0.2947], ["Sr", "1c", 0.5, 0, 0.5064], ["Sr", "1d", 0.5, 0.5, 0.7718], ["Pt", "1a", 0, 0, 0.719], ["Pt", "1b", 0, 0.5, 0.5691], ["Pt", "1c", 0.5, 0, 0.2165], ["Ag", "1d", 0.5, 0.5, 0.0757]], "relaxed_in": "r²SCAN", "starting_structure": "a calculated one from the Alexandria database"}, "ground_state": {"method": "r²SCAN", "program": "our DFT code", "energy_above_hull_meV_per_atom": 13, "magnetic_order": "none"}, "run_times": {"this_property": ["Our DFT code, r²SCAN single point with Bader charges (8 atoms, 384 k-points): 46 s on 4 vCPUs (AMD EPYC)."]}}